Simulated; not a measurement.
{"formula": "RbKCa2As2", "space_group": "P4mm", "property": "band gap", "method": {"name": "HSE06, without phonons or spin–orbit coupling, but for the values that name the coupling", "program": "dft", "known_error": "In our tests on 150 semiconductors to which it gave 1 to 4 eV, HSE06 missed the measured gap by 0.3 eV on average, and was up to about 1 eV too narrow in ionic ones."}, "values": {"band_gap_eV": 2.07, "gap_type": "indirect", "valence_top_at": "M", "conduction_bottom_at": "Γ", "least_direct_gap_eV": 2.29, "least_direct_gap_at": "Γ", "band_gap_with_spin_orbit_eV": 2.06}, "structure": {"cell": {"a": 5.097, "c": 7.761}, "sites": [["Rb", "1a", 0, 0, 0], ["K", "1b", 0.5, 0.5, 0.2517], ["Ca", "2c", 0.5, 0, 0.6266], ["As", "1a", 0, 0, 0.4381], ["As", "1b", 0.5, 0.5, 0.818]], "relaxed_in": "r²SCAN+rVV10", "starting_structure": "a calculated one from the Open Quantum Materials Database"}, "ground_state": {"method": "r²SCAN+rVV10", "program": "dft", "energy_above_hull_meV_per_atom": 2, "band_gap_eV": 1.83, "magnetic_order": "none"}, "notes_on_the_results": {"notes": ["The gap with spin–orbit coupling is HSE06's, less the 0.01 eV that the coupling takes from the gap in r²SCAN on this structure."]}, "run_times": {"this_property": ["HSE06 single point with band energies (6 atoms, 75 k-points, bands at 6 k-points): 26 s on 16 vCPUs (Intel Xeon).", "r²SCAN single point, 2 runs (6 atoms): 7 s (75 k-points) and 13 s (192 k-points) on 4 vCPUs (Intel Xeon).", "r²SCAN single point with band energies, 2 runs (6 atoms, 75 k-points): 8 s (bands at 6 k-points) and 18 s (bands at 39 k-points) on 4 vCPUs (Intel Xeon).", "r²SCAN+SOC single point with band energies (6 atoms, 75 k-points, with a search for the band edges over many further k-points): 20 s on 16 vCPUs (Intel Xeon).", "Together these used 15 vCPU-minutes.", "Of these, the runs added for a study of the band edges with spin–orbit coupling (methods run: r²SCAN, r²SCAN+SOC) used 8.4 vCPU-minutes.", "A calculation may also rest on runs that weren't added for it."]}}